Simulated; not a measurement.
{"property": "hyperfine couplings of a paramagnetic defect, as ESR and ENDOR would see them", "host": "α-quartz SiO₂", "formula": "SiO2", "defect": "S on a site of O next to an interstitial O", "symbol": "S_O–O_i", "charge": -1, "spin_S": "1/2", "method": "Every coupling is calculated by DFT, and not measured, in the plane-wave PAW program VASP 6.6.1 (a patched build), with the tensors as in Szász, Hornos, Marsman and Gali (Phys. Rev. B 88, 075202). Each is under its method's name: the screened hybrid HSE06; DD-PBE0, an unscreened hybrid with a share of 1/ε∞ = 0.417 of exact exchange (with ε∞ from r²SCAN in our DFT code); the meta-GGA r²SCAN; or the GGA PBEsol. With less exact exchange a trapped carrier tends to spread further. The cell has 144 sites, on r²SCAN's lattice from our DFT code, with the Γ point alone, a cutoff of 400 eV and the PAW files O, S_GW and Si_GW. The starting structure and the spin came from an earlier search over sites, shapes and spins, in r²SCAN and HSE06 in our DFT code. HSE06 relaxed it at that spin, aiming at forces under 0.05 eV/Å. Each method was then made self-consistent at that one structure and spin, from HSE06's orbitals. The contact term includes VASP's perturbative term for the core's polarisation at O, which VASP finds with a GGA's potential in every method. It leaves out the frozen core's polarisation at S and Si. The calculation is scalar-relativistic, with no spin–orbit coupling, and so has no g shift and no orbital term. It has no vibrations either. Nuclear spins, moments and abundances are from EasySpin's table, after Stone (IAEA INDC(NDS)-0658 and 0650).", "lab_check": "For nuclei other than transition-metal guests' own, the method passed its check against 73 measured couplings of 45 centres: HSE06's median error in a coupling's size was 7%, with 65 within 30%. DD-PBE0's was 7%, r²SCAN's 10% and PBEsol's 19%. HSE06's median error in 16 measured quadrupole couplings' sizes was 8%, and 58 of 71 centres had the point group of their source's model. Signs weren't checked, and many of the measured values were read from abstracts or from others' tables. Another 8 measured centres have no finished calculation.", "known_error": "In tests in HSE06 on a few centres, the largest coupling of the atom with the most spin changed by up to 7% in a cell twice as large (5 centres, in SiC, AlN, Si₃N₄ and HfO₂), by up to 3% with a higher cutoff and finer grids (9 centres), and by under 1% when relaxed further (10). In the first two of those tests, weaker couplings changed by up to 11% and 6%. All of those were at the Γ point. For five more centres in smaller cells of InGaZnO₄, In₂O₃ and ZnO, three of them at a mean-value point, the higher cutoff and finer grids changed none by over 4%. In narrower gaps the spin reaches further, and the errors are larger: for Se⁺ in Si, in PBEsol, 512 sites on a mesh changed the nearest Si's coupling by about 20%, and a weaker one by over a factor of two. Each PAW file was tested on a few small radicals or free ions, against all-electron X2C in PySCF in the same functional, with the coupling's operator by our own code. Each isotope below has VASP's error in a for the worst test with s-like spin, and for the worst with pure p or d spin, whose a comes from polarisation alone, where there was such a test. Those errors are percentages of the all-electron HSE06 value, and a positive one lies on the side away from zero. With p or d spin, much of r²SCAN's and PBEsol's difference from HSE06 in a is this error in the core's treatment, so b and the atoms' spins compare the functionals more fairly. The field gradients weren't tested in that way. Quadrupole couplings of B, Zn, Ga, Ge and In may be somewhat off. Searching 61 defects again, with three times the random moves, found a lower state at 7 of their 183 stable charges (4%).", "definitions": "Couplings are for H = S·A·I, with the state's whole spin S, and include the sign of the isotope's magnetic moment. The isotropic part a is the contact term. The axial part b is half of the dipolar principal value of largest size, so an axial tensor has a + 2b along its axis and a − b across it. At g = 2, 28.0 MHz splits a line by 1 mT. Vzz is the electric field gradient's principal value of largest size, and η is |Vxx − Vyy|/|Vzz|. In the methods other than HSE06, b and Vzz are from the principal values whose axes lie nearest to HSE06's. An atom's spin is the net spin, in electrons, of all the space that is nearer to it than to any other atom, so a vacancy's is shared among its neighbours. The parts by angular momentum are those within its PAW sphere, which misses much of a diffuse orbital and can take in some of a neighbour's. Places are in Å from the defect's middle. They and the axes are in the Cartesian frame of the primitive cell below. A small v is a vacancy.", "notes": ["In the search this charge was never the lowest, at any Fermi level in the gap, so it would be seen only out of equilibrium, as after light or irradiation."], "structure_in_HSE06": {"in_words": "One S lies between the sites, with 1 Si at 2.09 Å and 1 O at 2.40 Å. One O lies between the sites, with 2 Si at 1.59 to 1.77 Å. A 2-fold site of O is empty, 1.26 Å from the S and 1.15 Å from the O. Those two atoms are 2.40 Å apart. A host's atom between the sites, with an empty site beside it, has sometimes just swung aside, with its bonds whole.", "atoms_as_element_x_y_z_spin": ["S -1.01 -0.56 -0.39 0.74", "O 1.01 0.47 0.39 0.18", "Si 0.18 1.43 1.35 0.00", "Si 1.01 -1.05 -0.53 -0.01", "O 1.35 1.96 2.35 0.00", "O 0.63 -2.55 -1.25 0.02"]}, "spin_on_all_atoms_by_element": {"HSE06": {"O": 0.27, "S": 0.74, "Si": -0.01}, "DD-PBE0": {"O": 0.25, "S": 0.77, "Si": -0.01}, "r²SCAN": {"O": 0.28, "S": 0.73, "Si": -0.01}, "PBEsol": {"O": 0.31, "S": 0.69, "Si": 0.0}}, "isotopes": {"³³S": {"I": "3/2", "γ/2π_MHz/T": 3.272, "Q_barn": -0.0678, "natural_abundance_percent": 0.76, "tests_on_radicals": {"with s-like spin": {"all_electron_a_in_HSE06_MHz": 230, "VASP's_error_percent": {"HSE06": 1, "r²SCAN": -3, "PBEsol": 3}}, "with pure p spin": {"all_electron_a_in_HSE06_MHz": 34.3, "VASP's_error_percent": {"HSE06": -1, "r²SCAN": -18, "PBEsol": 18}}, "VASP's_error_in_b_in_HSE06_percent": 0}}, "¹⁷O": {"I": "5/2", "γ/2π_MHz/T": -5.774, "Q_barn": -0.0256, "natural_abundance_percent": 0.038, "tests_on_radicals": {"with s-like spin": {"all_electron_a_in_HSE06_MHz": -275, "VASP's_error_percent": {"HSE06": 3, "r²SCAN": 15, "PBEsol": 6}}, "with pure p spin": {"all_electron_a_in_HSE06_MHz": -58.8, "VASP's_error_percent": {"HSE06": 5, "r²SCAN": 69, "PBEsol": 19}}, "VASP's_error_in_b_in_HSE06_percent": 2}}, "²⁹Si": {"I": "1/2", "γ/2π_MHz/T": -8.465, "natural_abundance_percent": 4.6832, "tests_on_radicals": {"with s-like spin": {"all_electron_a_in_HSE06_MHz": -416, "VASP's_error_percent": {"HSE06": 1, "r²SCAN": -5, "PBEsol": 2}}, "with pure p spin": {"all_electron_a_in_HSE06_MHz": -145, "VASP's_error_percent": {"HSE06": 3, "r²SCAN": -15, "PBEsol": 8}}, "VASP's_error_in_b_in_HSE06_percent": -1}}}, "about_the_shells": "No symmetry was imposed on the runs. The approximate point group has those of the crystal's operations that keep the nearby atoms within 0.07 Å (0.2 Å in a flexible network, if its bonds match), and the main spins and their couplings within 15%, in HSE06 or on a mesh if one was run. Spins and tensors are averaged over it, since the supercell and its k-point often have less symmetry than the defect. Where they split like nuclei by more than that, the group found is too low. A shell is the nuclei of one element that lie about as far from the defect's middle and whose principal values match within about 5% of the largest, by symmetry or by chance. Its values are their mean, and its place, neighbours and axis are those of one of them. Only the defect's own atoms, those with the most spin and the most strongly coupled are given, and none that lies nearly as close to the defect's image in the next cell. The values are for one frozen structure, whose spin can be gathered on fewer atoms than ESR finds. A real centre that hops or tunnels between like distortions shows their average, and one on another of the host's sites may differ.", "approximate_point_group": "C1", "shells": [{"nucleus": "³³S", "count": 1, "role": "the defect's own and the one with the most spin in HSE06", "place_Å": "-1.01 -0.56 -0.39", "neighbours": "1 Si at 2.09 Å and 1 O at 2.40 Å", "spin_on_each_atom": {"HSE06": 0.743, "DD-PBE0": 0.767, "r²SCAN": 0.728, "PBEsol": 0.692}, "spin_in_its_sphere_in_HSE06": {"s": 0.013, "p": 0.47, "d": 0.001}, "isotropic_a_MHz": {"HSE06": 8.08, "DD-PBE0": 11.9, "r²SCAN": 36.7}, "axial_b_MHz": {"HSE06": 76.5, "DD-PBE0": 78.7, "r²SCAN": 74.6, "PBEsol": 71.0}, "principal_values_in_HSE06_MHz": [161, -68.9, -67.9], "axis_of_b_in_HSE06": "0.47 0.74 0.48", "quadrupole_coupling_eQVzz/h_MHz": {"HSE06": -37.5, "DD-PBE0": -39.0, "r²SCAN": -36.2, "PBEsol": -34.4}, "η_in_HSE06": 0.66}, {"nucleus": "¹⁷O", "count": 1, "role": "the defect's own", "place_Å": "1.01 0.47 0.39", "from_the_nearest_atom_with_the_most_spin_Å": 2.4, "neighbours": "2 Si at 1.59 to 1.77 Å", "spin_on_each_atom": {"HSE06": 0.184, "DD-PBE0": 0.17, "r²SCAN": 0.194, "PBEsol": 0.206}, "spin_in_its_sphere_in_HSE06": {"s": 0.006, "p": 0.158}, "isotropic_a_MHz": {"HSE06": -40.7, "DD-PBE0": -47.9, "r²SCAN": -48.3, "PBEsol": -30.4}, "core's_part_of_a_in_HSE06_MHz": 27.2, "axial_b_MHz": {"HSE06": -32.4, "DD-PBE0": -30.4, "r²SCAN": -33.9, "PBEsol": -34.3}, "principal_values_in_HSE06_MHz": [-105, -8.44, -8.17], "axis_of_b_in_HSE06": "0.91 0.30 0.30", "quadrupole_coupling_eQVzz/h_MHz": {"HSE06": 4.2, "DD-PBE0": 4.12, "r²SCAN": 4.14, "PBEsol": 4.16}, "η_in_HSE06": 0.96}, {"nucleus": "²⁹Si", "count": 1, "place_Å": "1.01 -1.05 -0.53", "from_the_nearest_atom_with_the_most_spin_Å": 2.09, "neighbours": "4 O at 1.64 to 1.77 Å and 1 S at 2.09 Å", "spin_on_each_atom": {"HSE06": -0.005, "DD-PBE0": -0.006, "r²SCAN": -0.007, "PBEsol": -0.004}, "spin_in_its_sphere_in_HSE06": {"s": -0.002, "p": -0.003, "d": -0.001}, "isotropic_a_MHz": {"HSE06": 14.1, "DD-PBE0": 14.5, "r²SCAN": 13.4, "PBEsol": 14.1}, "axial_b_MHz": {"HSE06": -0.95, "DD-PBE0": -0.98, "r²SCAN": -0.87, "PBEsol": -0.9}, "principal_values_in_HSE06_MHz": [15.4, 14.7, 12.2], "axis_of_b_in_HSE06": "1.00 0.06 0.00"}, {"nucleus": "¹⁷O", "count": 1, "place_Å": "-3.38 -0.39 -1.81", "from_the_nearest_atom_with_the_most_spin_Å": 2.77, "neighbours": "2 Si at 1.62 Å", "spin_on_each_atom": {"HSE06": 0.022, "DD-PBE0": 0.02, "r²SCAN": 0.023, "PBEsol": 0.025}, "spin_in_its_sphere_in_HSE06": {"s": 0.001, "p": 0.012}, "isotropic_a_MHz": {"HSE06": -8.6, "DD-PBE0": -8.92, "r²SCAN": -9.69, "PBEsol": -8.1}, "core's_part_of_a_in_HSE06_MHz": 1.98, "axial_b_MHz": {"HSE06": -2.95, "DD-PBE0": -2.79, "r²SCAN": -3.31, "PBEsol": -3.29}, "principal_values_in_HSE06_MHz": [-14.5, -5.73, -5.57], "axis_of_b_in_HSE06": "0.86 -0.36 0.35", "quadrupole_coupling_eQVzz/h_MHz": {"HSE06": -5.89, "DD-PBE0": -5.99, "r²SCAN": -5.67, "PBEsol": -5.56}, "η_in_HSE06": 0.23}, {"nucleus": "²⁹Si", "count": 1, "place_Å": "0.18 1.43 1.35", "from_the_nearest_atom_with_the_most_spin_Å": 2.89, "neighbours": "4 O at 1.59 to 1.64 Å", "spin_on_each_atom": {"HSE06": -0.004, "DD-PBE0": -0.005, "r²SCAN": -0.004, "PBEsol": -0.001}, "spin_in_its_sphere_in_HSE06": {"s": -0.002, "p": -0.004, "d": -0.002}, "isotropic_a_MHz": {"HSE06": 12.7, "DD-PBE0": 14.1, "r²SCAN": 12.6, "PBEsol": 9.96}, "axial_b_MHz": {"HSE06": -0.35, "DD-PBE0": -0.32, "r²SCAN": -0.32, "PBEsol": -0.42}, "principal_values_in_HSE06_MHz": [13.2, 13.0, 12.0], "axis_of_b_in_HSE06": "0.62 -0.53 -0.58"}, {"nucleus": "¹⁷O", "count": 1, "place_Å": "-3.32 -1.84 0.53", "from_the_nearest_atom_with_the_most_spin_Å": 2.8, "neighbours": "2 Si at 1.61 to 1.62 Å", "spin_on_each_atom": {"HSE06": 0.018, "DD-PBE0": 0.017, "r²SCAN": 0.019, "PBEsol": 0.021}, "spin_in_its_sphere_in_HSE06": {"s": 0.001, "p": 0.01}, "isotropic_a_MHz": {"HSE06": -5.87, "DD-PBE0": -6.06, "r²SCAN": -6.5, "PBEsol": -5.7}, "core's_part_of_a_in_HSE06_MHz": 1.71, "axial_b_MHz": {"HSE06": -2.53, "DD-PBE0": -2.42, "r²SCAN": -2.85, "PBEsol": -2.79}, "principal_values_in_HSE06_MHz": [-10.9, -3.38, -3.29], "axis_of_b_in_HSE06": "0.83 0.19 -0.53", "quadrupole_coupling_eQVzz/h_MHz": {"HSE06": -6.04, "DD-PBE0": -6.14, "r²SCAN": -5.82, "PBEsol": -5.71}, "η_in_HSE06": 0.16}, {"nucleus": "¹⁷O", "count": 1, "place_Å": "0.63 -2.55 -1.25", "from_the_nearest_atom_with_the_most_spin_Å": 2.72, "neighbours": "2 Si at 1.57 to 1.71 Å", "spin_on_each_atom": {"HSE06": 0.015, "DD-PBE0": 0.014, "r²SCAN": 0.017, "PBEsol": 0.02}, "spin_in_its_sphere_in_HSE06": {"p": 0.01}, "isotropic_a_MHz": {"HSE06": -0.33, "DD-PBE0": -0.64, "r²SCAN": -0.79, "PBEsol": 0.26}, "core's_part_of_a_in_HSE06_MHz": 1.72, "axial_b_MHz": {"HSE06": -2.45, "DD-PBE0": -2.26, "r²SCAN": -2.95, "PBEsol": -2.98}, "principal_values_in_HSE06_MHz": [-5.23, 2.14, 2.11], "axis_of_b_in_HSE06": "0.94 -0.33 -0.09", "quadrupole_coupling_eQVzz/h_MHz": {"HSE06": -5.36, "DD-PBE0": -5.45, "r²SCAN": -5.11, "PBEsol": -5.03}, "η_in_HSE06": 0.2}, {"nucleus": "¹⁷O", "count": 1, "place_Å": "-0.96 0.79 2.33", "from_the_nearest_atom_with_the_most_spin_Å": 3.03, "neighbours": "2 Si at 1.60 to 1.64 Å", "spin_on_each_atom": {"HSE06": 0.01, "DD-PBE0": 0.01, "r²SCAN": 0.01, "PBEsol": 0.011}, "spin_in_its_sphere_in_HSE06": {"p": 0.006}, "isotropic_a_MHz": {"HSE06": -2.12, "DD-PBE0": -2.21, "r²SCAN": -2.51, "PBEsol": -2.43}, "core's_part_of_a_in_HSE06_MHz": 0.95, "axial_b_MHz": {"HSE06": -1.51, "DD-PBE0": -1.49, "r²SCAN": -1.65, "PBEsol": -1.57}, "principal_values_in_HSE06_MHz": [-5.13, -0.66, -0.57], "axis_of_b_in_HSE06": "0.18 0.41 0.89", "quadrupole_coupling_eQVzz/h_MHz": {"HSE06": -5.77, "DD-PBE0": -5.85, "r²SCAN": -5.55, "PBEsol": -5.48}, "η_in_HSE06": 0.23}], "agreement_between_methods": {"about": "Each is against HSE06. The overlap is 1 − Σ|s − s′|/Σ(|s| + |s′|) over all atoms, and is 1 where their spins are the same. The counts and the mean are over the shells above that have a principal value of 5 MHz or more in HSE06, and the mean is of the changes' sizes, in the principal value whose axis lies nearest to that of HSE06's largest.", "DD-PBE0": {"overlap_of_the_atoms'_spins": 0.98, "shells_with_the_same_sign_of_a": "8 of 8", "same_strongest_shell": true, "mean_change_in_the_largest_principal_value_percent": 3}, "r²SCAN": {"overlap_of_the_atoms'_spins": 0.98, "shells_with_the_same_sign_of_a": "8 of 8", "same_strongest_shell": true, "mean_change_in_the_largest_principal_value_percent": 12}, "PBEsol": {"overlap_of_the_atoms'_spins": 0.95, "shells_with_the_same_sign_of_a": "7 of 8", "same_strongest_shell": true, "mean_change_in_the_largest_principal_value_percent": 7}}, "host_crystal": {"space_group": "P3_221", "primitive_cell_Å": ["4.9192 0.0000 0.0000", "-2.4596 4.2602 0.0000", "0.0000 0.0000 5.4160"], "supercell_matrix": [[-2, 1, 0], [-2, -3, 0], [2, 1, 2]], "nearest_image_Å": 13}, "run_times": ["a rough start in PBEsol or PBEsol+U, an HSE06 relaxation, and the couplings in HSE06 and then in the three other methods, in VASP (145 atoms): 5,234 s on 16 vCPUs (AMD EPYC)."]}